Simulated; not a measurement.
{"material": "amorphous Si₀.₇La₀.₃O₁.₈₅ on GaN", "family": "amorphous insulators on GaN and silicon carbide", "design": {"channel": "GaN", "host": "Si", "guest": "La", "share": 0.3, "nitrogen": 0}, "what": "one cell of amorphous Si₀.₇La₀.₃O₁.₈₅", "formula": "La12O74Si28", "method": "Quenched from the melt with the learned potential PET-MAD, which also gave the vibrations, and relaxed with its cell in r²SCAN (our DFT code). The gap with vibrations is from one snapshot, so its difference from the gap at rest is noisy. A gap is at Γ. It passes over one filled level for every 20 anions, and up to as many empty ones that are spread over fewer than ten atoms. The optical permittivity is from r²SCAN in VASP.", "check_against_measurements": {"summary": "Barriers for holes were compared with 18 photoemission values from three groups, mostly of simple oxides on GaN. A change of insulator within one group's values was 0.63 eV off, against 1.03 eV for predicting no change, but among the metal oxides alone it was hardly better than predicting no change. Barriers for electrons failed the same check (1.6 eV off, no better than no change), and oxynitrides, the interface's own dipole and the other properties are unchecked.", "properties": {"barrier for holes": {"bar": "missed, with an error in a change of 0.63 eV, where 0.5 was allowed and predicting no change gives 1.03", "least_change_taken_as_resolved": "0.65 eV"}}, "failed": {"barrier for electrons": "an error in a change of 1.63 eV, against a bar of 0.50 and 1.60 for predicting no change"}}, "known_limit": "Against 12 measured cases on GaN and SiC, ten of this method's conduction edges were within about 0.8 eV, as often high as low. MgO's was about 3 eV too low, and that of an oxide of Al and Ti 1.5 eV too high. So a change in the barrier for electrons between insulators was no better than predicting none.", "caveats": ["By our own rule, a cell is partly crystallised if its cations' strongest Bragg peak is over half a perfect crystal's. Glassy ones have 0.15 to 0.4 of it, and some lie between.", "The hybrid's gaps of these glasses can miss those of real films by about 2 eV either way. Silica's is 9.9 eV against a measured 8.9 (Afanas'ev and Stesmans, 2000), and MgO's barriers on GaN are 2.3 eV for holes and 0.1 for electrons, against a measured 1.2 and 2.8 (Supardan and colleagues, 2019)."], "quench_ps": 13.8, "partly_crystallised": false, "density_g_cm3": 3.656, "optical_permittivity_zz": 2.761, "gap_ev": {"r2scan": 4.993, "hse06": 6.281, "dielectric_dependent_pbe0": 8.118, "dielectric_dependent_pbe0_with_vibrations": 7.824}, "cations": {"La": {"anions_around": 7.083, "median_bond_angstrom": 2.547}, "Si": {"anions_around": 4.0, "median_bond_angstrom": 1.628}}, "largest_force_left_ev_angstrom": 0.056, "structure_from_learned_potential": {"lattice_angstrom": [[11.827, 0.0, 0.0], [0.0, 11.827, 0.0], [0.0, 0.0, 11.827]], "sites_fractional": [["O", 0.5109, 0.9476, 0.5933], ["O", 0.039, 0.2505, 0.6109], ["O", 0.1581, 0.0746, 0.0606], ["Si", 0.3842, 0.2953, 0.3352], ["O", 0.7043, 0.0185, 0.6739], ["Si", 0.664, 0.8978, 0.9217], ["Si", 0.5959, 0.1926, 0.4195], ["O", 0.7448, 0.6219, 0.2639], ["Si", 0.2267, 0.6499, 0.229], ["O", 0.4945, 0.2108, 0.3206], ["O", 0.3963, 0.6968, 0.5523], ["O", 0.9509, 0.4423, 0.6399], ["O", 0.4162, 0.0945, 0.7169], ["O", 0.257, 0.933, 0.2704], ["O", 0.7829, 0.1188, 0.221], ["Si", 0.8787, 0.6034, 0.2469], ["La", 0.2925, 0.4435, 0.7792], ["Si", 0.3499, 0.9365, 0.1688], ["O", 0.8711, 0.0146, 0.3969], ["Si", 0.6398, 0.2639, 0.8907], ["O", 0.8282, 0.4175, 0.9611], ["La", 0.3704, 0.7886, 0.8879], ["La", 0.9328, 0.3103, 0.8215], ["Si", 0.7835, 0.3462, 0.0684], ["O", 0.034, 0.5748, 0.7923], ["O", 0.5044, 0.6503, 0.7566], ["O", 0.6094, 0.3911, 0.8659], ["O", 0.59, 0.7714, 0.4047], ["Si", 0.6634, 0.7238, 0.509], ["O", 0.3895, 0.4624, 0.0326], ["O", 0.0123, 0.1582, 0.2612], ["O", 0.4908, 0.2655, 0.0755], ["La", 0.667, 0.5828, 0.8663], ["O", 0.6749, 0.2987, 0.4187], ["O", 0.2759, 0.2189, 0.3757], ["O", 0.7333, 0.2148, 0.7975], ["Si", 0.2808, 0.1271, 0.0347], ["O", 0.0073, 0.1916, 0.9393], ["La", 0.2807, 0.5341, 0.4658], ["O", 0.5914, 0.94, 0.0288], ["O", 0.8942, 0.2761, 0.1214], ["La", 0.6273, 0.7698, 0.1717], ["O", 0.2375, 0.8857, 0.797], ["O", 0.3255, 0.872, 0.0541], ["O", 0.7311, 0.9098, 0.2471], ["Si", 0.0355, 0.6796, 0.0788], ["Si", 0.4319, 0.5819, 0.0939], ["La", 0.9659, 0.0087, 0.5747], ["La", 0.6283, 0.466, 0.3219], ["O", 0.3135, 0.646, 0.123], ["O", 0.364, 0.0753, 0.134], ["O", 0.0522, 0.7443, 0.9564], ["Si", 0.4518, 0.0724, 0.5901], ["O", 0.2489, 0.2086, 0.5916], ["Si", 0.7733, 0.082, 0.7773], ["Si", 0.1491, 0.2045, 0.6877], ["O", 0.9452, 0.044, 0.0897], ["O", 0.7084, 0.7732, 0.95], ["O", 0.0777, 0.5577, 0.0202], ["O", 0.7546, 0.9979, 0.885], ["O", 0.5756, 0.8928, 0.8082], ["O", 0.601, 0.6049, 0.5514], ["O", 0.0559, 0.3893, 0.4319], ["O", 0.5064, 0.574, 0.2078], ["Si", 0.117, 0.9436, 0.7807], ["La", 0.5805, 0.1087, 0.1297], ["O", 0.503, 0.6567, 0.0044], ["O", 0.1328, 0.0722, 0.7164], ["O", 0.4696, 0.9024, 0.2299], ["O", 0.9805, 0.6525, 0.5828], ["O", 0.4067, 0.4977, 0.6272], ["Si", 0.0386, 0.0713, 0.9886], ["O", 0.8168, 0.5885, 0.741], ["La", 0.4035, 0.8423, 0.4158], ["O", 0.4191, 0.4019, 0.4094], ["Si", 0.0558, 0.3851, 0.5658], ["O", 0.032, 0.8818, 0.696], ["O", 0.2819, 0.7045, 0.3418], ["Si", 0.4792, 0.6142, 0.6271], ["O", 0.7964, 0.7167, 0.4831], ["O", 0.3402, 0.3469, 0.2172], ["O", 0.39, 0.2921, 0.8181], ["O", 0.9194, 0.4775, 0.2221], ["O", 0.9115, 0.683, 0.1345], ["Si", 0.615, 0.9135, 0.6776], ["O", 0.2359, 0.6276, 0.866], ["O", 0.3369, 0.0918, 0.9155], ["Si", 0.4209, 0.1645, 0.8342], ["O", 0.1195, 0.7257, 0.1788], ["Si", 0.7619, 0.0185, 0.3198], ["O", 0.1712, 0.4469, 0.6085], ["O", 0.0517, 0.9722, 0.899], ["O", 0.9541, 0.6448, 0.3552], ["O", 0.9964, 0.8367, 0.4509], ["O", 0.5309, 0.1698, 0.5393], ["Si", 0.379, 0.3366, 0.0858], ["Si", 0.9391, 0.5749, 0.6884], ["Si", 0.2434, 0.132, 0.4767], ["La", 0.0685, 0.3673, 0.2417], ["O", 0.3512, 0.044, 0.4986], ["La", 0.064, 0.9537, 0.2945], ["O", 0.8982, 0.1066, 0.7365], ["O", 0.7086, 0.2376, 0.0107], ["O", 0.1881, 0.526, 0.2707], ["O", 0.6466, 0.07, 0.3792], ["O", 0.1523, 0.2939, 0.7879], ["O", 0.6643, 0.8012, 0.6241], ["Si", 0.1043, 0.6278, 0.8974], ["Si", 0.9091, 0.1503, 0.174], ["O", 0.7003, 0.3962, 0.1611], ["O", 0.5492, 0.1573, 0.8859], ["Si", 0.9334, 0.7175, 0.4695], ["O", 0.1329, 0.058, 0.4549], ["O", 0.2701, 0.2648, 0.0372]]}, "structure_after_r2scan": {"lattice_angstrom": [[11.789, -0.154, -0.108], [-0.154, 11.82, 0.407], [-0.108, 0.407, 11.873]], "sites_fractional": [["O", 0.505, 0.9238, 0.5941], ["O", 0.0524, 0.2688, 0.6265], ["O", 0.1515, 0.1264, 0.0495], ["Si", 0.3737, 0.2763, 0.3309], ["O", 0.6935, 0.0089, 0.67], ["Si", 0.6595, 0.8873, 0.9226], ["Si", 0.5823, 0.1761, 0.4205], ["O", 0.7462, 0.6298, 0.2708], ["Si", 0.2406, 0.65, 0.2206], ["O", 0.4687, 0.1768, 0.3356], ["O", 0.4145, 0.6826, 0.5436], ["O", 0.9648, 0.4567, 0.631], ["O", 0.4412, 0.0535, 0.7351], ["O", 0.254, 0.9511, 0.2775], ["O", 0.7784, 0.1438, 0.2292], ["Si", 0.8788, 0.604, 0.2607], ["La", 0.3326, 0.433, 0.7844], ["Si", 0.3368, 0.9488, 0.1699], ["O", 0.8656, 0.0053, 0.3906], ["Si", 0.6235, 0.2633, 0.89], ["O", 0.8296, 0.4161, 0.92], ["La", 0.3426, 0.7941, 0.9154], ["La", 0.9085, 0.3102, 0.786], ["Si", 0.7856, 0.3578, 0.0376], ["O", 0.0316, 0.5706, 0.7967], ["O", 0.526, 0.6165, 0.745], ["O", 0.5884, 0.3906, 0.8681], ["O", 0.5981, 0.7847, 0.3967], ["Si", 0.6747, 0.7276, 0.4978], ["O", 0.4005, 0.4651, 0.0519], ["O", 0.0054, 0.185, 0.2708], ["O", 0.5204, 0.2883, 0.1355], ["La", 0.6765, 0.5803, 0.8728], ["O", 0.6611, 0.2847, 0.4027], ["O", 0.2647, 0.2213, 0.4], ["O", 0.6973, 0.2091, 0.7892], ["Si", 0.2817, 0.1434, 0.0139], ["O", 0.9728, 0.1949, 0.9228], ["La", 0.3022, 0.5189, 0.4584], ["O", 0.5714, 0.9269, 0.0144], ["O", 0.892, 0.2989, 0.1129], ["La", 0.6289, 0.7713, 0.1728], ["O", 0.2085, 0.8842, 0.8125], ["O", 0.2903, 0.885, 0.0651], ["O", 0.7118, 0.9423, 0.2242], ["Si", 0.0397, 0.6669, 0.0776], ["Si", 0.4406, 0.5889, 0.0916], ["La", 0.9499, 0.0036, 0.5847], ["La", 0.642, 0.4434, 0.2803], ["O", 0.3242, 0.6576, 0.1112], ["O", 0.3611, 0.0836, 0.116], ["O", 0.0598, 0.73, 0.9518], ["Si", 0.4519, 0.05, 0.6012], ["O", 0.2509, 0.1896, 0.6166], ["Si", 0.7505, 0.0833, 0.7693], ["Si", 0.1524, 0.2042, 0.7088], ["O", 0.9463, 0.068, 0.1076], ["O", 0.7189, 0.7747, 0.9735], ["O", 0.0765, 0.5427, 0.0296], ["O", 0.7412, 0.9994, 0.8832], ["O", 0.5857, 0.8586, 0.8051], ["O", 0.6205, 0.6023, 0.5376], ["O", 0.0931, 0.4122, 0.4441], ["O", 0.5158, 0.5865, 0.2062], ["Si", 0.0902, 0.9465, 0.8079], ["La", 0.5772, 0.0901, 0.1252], ["O", 0.5046, 0.6626, 0.9927], ["O", 0.1042, 0.0756, 0.7371], ["O", 0.4617, 0.9128, 0.2208], ["O", 0.9866, 0.6688, 0.5865], ["O", 0.4321, 0.476, 0.6098], ["Si", 0.0266, 0.0917, 0.9935], ["O", 0.8173, 0.5835, 0.7311], ["La", 0.4093, 0.8413, 0.4146], ["O", 0.426, 0.3912, 0.3744], ["Si", 0.0792, 0.4031, 0.5776], ["O", 0.9929, 0.8899, 0.7316], ["O", 0.2968, 0.7029, 0.3304], ["Si", 0.502, 0.5956, 0.6142], ["O", 0.8076, 0.7373, 0.4706], ["O", 0.3136, 0.3046, 0.207], ["O", 0.412, 0.2684, 0.7605], ["O", 0.8984, 0.4702, 0.2703], ["O", 0.9174, 0.6621, 0.135], ["Si", 0.616, 0.8924, 0.6745], ["O", 0.2397, 0.6127, 0.8737], ["O", 0.3143, 0.0917, 0.8966], ["Si", 0.4196, 0.149, 0.8238], ["O", 0.1263, 0.714, 0.1724], ["Si", 0.7545, 0.0275, 0.3167], ["O", 0.1941, 0.4595, 0.6271], ["O", 0.0428, 0.9769, 0.9319], ["O", 0.963, 0.6597, 0.3552], ["O", 0.0124, 0.8486, 0.4521], ["O", 0.5317, 0.1506, 0.5474], ["Si", 0.3987, 0.3342, 0.1002], ["Si", 0.943, 0.5808, 0.6879], ["Si", 0.2377, 0.126, 0.5008], ["La", 0.0661, 0.3834, 0.2551], ["O", 0.3403, 0.0324, 0.519], ["La", 0.0631, 0.9793, 0.3043], ["O", 0.8698, 0.1231, 0.7178], ["O", 0.7063, 0.2433, 0.0044], ["O", 0.2121, 0.5197, 0.2606], ["O", 0.6425, 0.06, 0.3861], ["O", 0.1778, 0.2869, 0.8054], ["O", 0.6765, 0.7959, 0.6147], ["Si", 0.1076, 0.6111, 0.9014], ["Si", 0.9042, 0.1749, 0.1793], ["O", 0.7141, 0.4457, 0.1002], ["O", 0.5268, 0.1599, 0.9167], ["Si", 0.9439, 0.7294, 0.4665], ["O", 0.1198, 0.0623, 0.4759], ["O", 0.3278, 0.2746, 0.9993]]}, "run_times": ["r²SCAN and HSE06 on the channel's crystal in our DFT code (4 atoms): 11 s on 16 vCPUs (Intel Xeon).", "melt, quench and vibrations of the glass with PET-MAD, 6 runs (114 atoms): 1,766 to 1,977 s each on 4 vCPUs (AMD EPYC).", "r²SCAN relaxation of the glass in our DFT code, 6 runs (114 atoms): 134 to 541 s each on 16 vCPUs (AMD EPYC, Intel Xeon).", "levels of the glass in our DFT code, once with HSE06 and twice with dielectric-dependent PBE0, 6 runs (114 atoms): 305 to 503 s each on 16 vCPUs (AMD EPYC, Intel Xeon).", "melt and quench of the insulator on the channel with PET-MAD, 10 runs (291 atoms): 707 to 1,749 s each on 16 vCPUs (AMD EPYC, Intel Xeon).", "r²SCAN relaxation of the stack in our DFT code, 10 runs (381 atoms): 440 to 831 s each on 16 vCPUs (AMD EPYC, Intel Xeon)."]}